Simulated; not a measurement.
{"formula": "Ba2YGaTe5", "space_group": "Cmc2_1", "property": "an insulator's quasiparticle gap, with spin–orbit coupling", "method": {"name": "G₀W₀ with spin–orbit coupling, starting from the crystal as relaxed in r²SCAN+rVV10", "program": "dft", "run_in": "G₀W₀ with spin–orbit coupling", "as_run": ["G₀W₀ from r²SCAN, by the DFT code, on the structure that r²SCAN+rVV10 relaxed in the DFT code, with the screening's full dependence on frequency and without phonons. Each band edge is then moved as spin–orbit coupling moves it in r²SCAN."], "by_quantity": ["band gap, least direct gap: G₀W₀ from r²SCAN, plus r²SCAN's shift by spin–orbit coupling"], "in_general": "One step of many-body perturbation theory corrects the band edges, usually r²SCAN's. With elements beyond Ni, each then moves as spin–orbit coupling moves it in r²SCAN. Excitons and phonons are left out. On 23 heavy-atom crystals it missed measured gaps by 0.2 eV on average and 0.9 at worst, mostly too wide. Beyond those, CsF's was 0.8 too narrow. Copper's filled d levels make gaps about 1 eV too narrow, probably partly because our basis is incomplete. The DFT code calculates the quasiparticle levels, and r²SCAN's with and without the coupling. Our own scripts extrapolate the first in plane waves and k-points, interpolate them onto the crystal's denser bands, and add the coupling's effect.", "caveats": ["No parameter was fitted to measurement, but r²SCAN is G₀W₀'s usual start here because it came nearest to measured gaps in tests, which may have included this crystal."]}, "notes": ["G₀W₀ from r²SCAN, by the DFT code, on the structure that r²SCAN+rVV10 relaxed in the DFT code, with the screening's full dependence on frequency and without phonons. Each band edge is then moved as spin–orbit coupling moves it in r²SCAN."], "values": {"band_gap_by_G₀W₀_plus_r²SCAN's_shift_by_spin–orbit_coupling_in_eV": 1.26, "least_direct_gap_by_G₀W₀_plus_r²SCAN's_shift_by_spin–orbit_coupling_in_eV": 1.26, "excess_of_the_least_direct_gap_over_the_band_gap_by_G₀W₀_plus_r²SCAN's_shift_by_spin–orbit_coupling_in_eV": 0}, "structure": {"cell": {"a": 4.467, "b": 20.16, "c": 14.149}, "sites": [["Ba", "4a", 0, 0.1215, 0], ["Ba", "4a", 0, 0.1268, 0.3612], ["Y", "4a", 0, 0.204, 0.6625], ["Ga", "4a", 0, 0.4405, 0.2609], ["Te", "4a", 0, 0.0439, 0.653], ["Te", "4a", 0, 0.2969, 0.0175], ["Te", "4a", 0, 0.3126, 0.3168], ["Te", "4a", 0, 0.3518, 0.6795], ["Te", "4a", 0, 0.4984, 0.9207]], "relaxed_in": "r²SCAN+rVV10", "starting_structure": "a measured one from the Crystallography Open Database"}, "notes_on_the_results": {"notes": ["Band gap in G₀W₀, with spin–orbit coupling: 1.26 eV, direct, at Γ. Without the coupling the band gap is 1.48 eV. The steps and the error that follow are of that gap.", "In r²SCAN without rVV10, G₀W₀'s two edge states lie 0.72 eV apart. With bare exact exchange in place of r²SCAN's exchange and correlation they would lie 5.7 eV apart, so screening takes back 4.2 eV. The quasiparticles' weights Z are 0.77 at the top and 0.78 at the bottom.", "Convergence: 24 k-points, with the screening and the empty bands cut off at 100 eV, give an unconverged 1.39 eV. Extrapolating the mesh, from 10 and 24 points, changes that by +0.04 eV. Extrapolating the basis, by runs with harder PAW files and cutoffs of up to 260 eV on a coarser mesh, and by a remainder that is fitted to higher cutoffs in small cells, changes it by +0.05 eV. The numerical error is about ±0.06 eV, mostly from the basis."], "on_the_method": {"caveats": ["The numerical error is about ±0.06 eV, mostly from the basis."], "uncertainty_of_the_calculation": {"band gap": "0.06 eV"}}}, "run_times": {"this_calculation": ["G₀W₀@r²SCAN quasiparticle energies with their ground state, 3 runs (18 atoms): from 78 s (5 k-points, 1,571 bands, 100 eV screening cutoff) to 2.7 min (10 k-points, 1,571 bands, 100 eV screening cutoff) on 16 vCPUs, summing to 5.8 min.", "G₀W₀@r²SCAN quasiparticle energies with their ground state (18 atoms, 3 k-points, 1,571 bands, 100 eV screening cutoff): 3.5 min on 4 vCPUs (Intel Xeon).", "G₀W₀@r²SCAN quasiparticle energies with their ground state, 3 runs (18 atoms): from 2.7 min (24 k-points, 1,571 bands, 100 eV screening cutoff) to 10 min (3 k-points, 6,197 bands, 260 eV screening cutoff) on 60 vCPUs, summing to 16 min.", "r²SCAN+rVV10 single point with band energies, 2 runs (18 atoms, 40 k-points): 11 s (bands at 3 k-points) and 21 s (bands at 5 k-points) on 16 vCPUs.", "r²SCAN+rVV10 single point with band energies (18 atoms, 40 k-points, bands at 1 k-point): 33 s on 4 vCPUs (AMD EPYC).", "r²SCAN single point (18 atoms, 20 k-points): 29 s on 4 vCPUs (AMD EPYC).", "r²SCAN single point (18 atoms, 81 k-points): 22 s on 16 vCPUs (AMD EPYC).", "r²SCAN single point with band energies, 2 runs (18 atoms, 40 k-points): 23 s (bands at 16 k-points) and 54 s (bands at 66 k-points) on 16 vCPUs (AMD EPYC).", "r²SCAN single point with band energies (18 atoms, 40 k-points, bands at 1 k-point): 81 s on 4 vCPUs (Intel Xeon).", "r²SCAN+SOC single point with band energies (18 atoms, 24 k-points, with a search for the band edges over many further k-points): 57 s on 16 vCPUs (AMD EPYC).", "Together these used 19 vCPU-hours."]}}